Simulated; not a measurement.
{"formula": "Sr8NiAu2", "space_group": "C2/m", "property": "Mössbauer parameters", "of": {"nucleus": "197Au"}, "method": {"name": "r²SCAN", "program": "dft", "known_error": "Those of linear gold(I) were 11 to 38% too small, and those of square-planar gold(III) up to 1.9 mm/s off, most of all where the measured one is near zero. These runs use the DFT code's usual PAW data, as the ground state did."}, "notes": ["The hyperfine field rests on the calculated magnetic order, leaves out its orbital and dipolar parts, which can be as large, and isn't given as a value. It has hardly been tested at this nucleus, and may be several times off.", "Spin–orbit coupling is left out, which can move the gradients at and beside Au. In our tests it moved some heavy elements' by next to nothing, and Bi's in Bi₂Se₃ by over half.", "The gradients are those of the magnetic state, whose order, uneven filling of the orbitals or slight distortion can give a site a gradient or an asymmetry that the structure's symmetry forbids.", "The line was fitted to shifts from −1.47 to +2.45 mm/s, so one outside that range may be further off."], "caution": "The crystal's structure or ground state is in some doubt; see the notes after the results.", "values": {"sites": {"Au": {"isomer_shift_mm_per_s": null, "quadrupole_splitting_mm_per_s": -1.18, "Vzz_1e21_V_per_m2": -10.9, "asymmetry": 0.35, "Vzz_axis": "at 75° to its shortest bond (to Sr)", "contact_hyperfine_field_T": null}}}, "structure": {"cell": {"a": 13.382, "b": 9.659, "c": 7.398, "beta": 107.91}, "sites": [["Sr", "4i", 0.1334, 0, 0.7538], ["Sr", "4i", 0.4208, 0, 0.2306], ["Sr", "8j", 0.1432, 0.2033, 0.2509], ["Ni", "2a", 0, 0, 0], ["Au", "4i", 0.3148, 0, 0.5578]], "relaxed_in": "r²SCAN", "starting_structure": "a calculated one from the Alexandria database"}, "ground_state": {"method": "r²SCAN", "program": "dft", "energy_above_hull_meV_per_atom": null, "magnetic_order": "ferromagnetic", "kind_of_order_is_decided_in_this_method": false}, "notes_on_the_results": {"notes": ["The parameters are for atoms at rest. Velocities are for the γ ray of 77.3 keV. The splitting has the sign of eQVzz, for the ground level's tabulated quadrupole moment Q of +547 mb (Stone, IAEA, INDC(NDS)-0833, 2021).", "At Au the isomer shift comes out as +7.52 mm/s.", "At Au the calculation gives a contact hyperfine field of +8.6 T, counted as positive along the crystal's net spin moment.", "The isomer shift is against a source in Pt, from the density at the nucleus by a straight line that is fitted to the measured shifts of 12 sites. It misses those by nearly a fifth of their range, so the shift isn't given as a value.", "The remaining notes are on the crystal's structure and ground state.", "The magnetic order is undecided, since no order with opposed spins was tried. DFT often gives a metal weak moments that the real one lacks, so this one's may not be real.", "We don't give the energy above the hull, which is in doubt."]}, "run_times": {"this_property": ["r²SCAN single point with electric field gradients (11 atoms, 441 k-points, spin-polarised): 9.2 min on 16 vCPUs (Intel Xeon).", "r²SCAN single point with electric field gradients on a coarser k-mesh as a check (11 atoms, 196 k-points, spin-polarised): 5.1 min on 16 vCPUs (Intel Xeon).", "Together these used 3.8 vCPU-hours."]}}